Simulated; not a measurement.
{"formula": "AgAlP2Se6", "space_group": "C2", "property": "one free layer's structure and bands, and the energy to peel it off the crystal", "method": {"name": "r²SCAN+rVV10, with HSE06 for the gap that is marked so", "program": "dft", "known_error": "In our tests its exfoliation energies lay within the wide scatter of measurements for three crystals and 35% under the one measurement for a fourth, the gaps of 11 monolayers were on average a fifth narrower than tunnelling spectra give on a substrate (which itself narrows them), and the ionisation energies of three dichalcogenides were within 0.15 eV of the usual values on a substrate, so that with the narrow gaps their affinities came out 0.4 to 0.6 eV too large, while wide-gap BN's ionisation energy was 1.5 eV too small. Those tests were all without HSE06."}, "notes": ["The layer's values leave out spin–orbit coupling.", "The shortest contact between the crystal's layers is Se–Se.", "The layer was relaxed with about 14 Å of vacuum between its images, keeping its symmetry, and wasn't tested for distortions or unstable vibrations. Its cell is converged to about 0.3% by its stress, with any steps made between relaxations in fixed cells.", "The space group and the ground state are the bulk crystal's, as are the sizes of the errors in the later notes, though their warnings about the method hold for the layer too.", "The remaining notes are on the crystal's structure and ground state.", "r²SCAN+rVV10 puts Cu's and Ag's filled d levels too high, so such a compound's gap is typically 0.6 to 1.1 eV too narrow, and can close."], "caution": "Some of these results are doubtful; see the notes after them.", "values": {"exfoliation_energy_meV_per_Å2": 16.5, "exfoliation_energy_meV_per_atom": 58, "layer_band_gap_eV": 1.91, "layer_gap_is_direct": null, "layer_least_direct_gap_eV": 1.98, "layer_least_direct_gap_at": "Γ", "layer_band_gap_hse06_eV": 2.49, "layer_ionisation_energy_eV": 5.7, "layer_electron_affinity_eV": 3.79, "layer_magnetic_order": "none", "layer_thickness_between_outermost_nuclei_Å": 3.4, "layer_strain_when_freed_percent": {"least": -0.1, "greatest": 0.1}, "layer_spacing_in_the_crystal_Å": 6.76, "shortest_contact_between_layers_Å": 3.85}, "structure": {"free_layer": {"layer_group_in_its_standard_setting": "p312", "cell": {"a": 6.344, "b": 6.344, "gamma": 120.0}, "columns": ["element", "x", "y", "height_Å"], "atoms": [["Ag", 0.6667, 0.3333, 0.0], ["Al", 0.3333, 0.6667, 0.0], ["P", 0.0, 0.0, -1.11], ["P", 0.0, 0.0, 1.11], ["Se", 0.038, 0.3523, -1.7], ["Se", 0.3142, 0.962, -1.7], ["Se", 0.6477, 0.6858, -1.7], ["Se", 0.038, 0.6858, 1.7], ["Se", 0.3142, 0.3523, 1.7], ["Se", 0.6477, 0.962, 1.7]], "relaxed_in": "r²SCAN+rVV10"}, "bulk_crystal": {"cell": {"a": 6.341, "b": 10.994, "c": 7.059, "beta": 106.72}, "sites": [["Ag", "2a", 0, 0, 0], ["Al", "2a", 0, 0.6662, 0], ["P", "4c", 0.0528, 0.3334, 0.1644], ["Se", "4c", 0.2189, 0.5093, 0.2535], ["Se", "4c", 0.225, 0.6756, 0.7502], ["Se", "4c", 0.2465, 0.8146, 0.2508]], "relaxed_in": "r²SCAN+rVV10", "starting_structure": "a calculated one from the Materials Project"}}, "ground_state": {"method": "r²SCAN+rVV10", "program": "dft", "energy_above_hull_meV_per_atom": 0, "magnetic_order": "none"}, "notes_on_the_results": {"notes": ["The layer's gap comes out indirect, with its valence top at M and its conduction bottom at Γ, but by under 0.1 eV, too little for the method to settle.", "In HSE06, by the DFT code, at the same positions and without spin–orbit coupling, the layer's gap is 2.49 eV, direct or nearly so. The crystal's gap in HSE06 is 1.99 eV."]}, "run_times": {"this_property": ["r²SCAN+rVV10 single point, 9 runs (10 atoms): from 14 s (16 k-points, cell with vacuum) to 20 s (4×4×4 k-mesh) on 4 vCPUs (AMD EPYC), summing to 2.6 min.", "r²SCAN+rVV10 relaxation in a fixed cell, 2 runs (10 atoms, 16 k-points, cell with vacuum): 17 s (5 steps) and 19 s (4 steps) on 4 vCPUs (AMD EPYC).", "r²SCAN+rVV10 single point with band energies (10 atoms, 16 k-points, bands at 18 k-points, cell with vacuum): 33 s on 4 vCPUs (AMD EPYC).", "r²SCAN+rVV10 single point with band energies (10 atoms, 16 k-points, bands at 35 k-points, cell with vacuum): 16 s on 16 vCPUs (AMD EPYC).", "HSE06 single point with band energies (10 atoms, 32 k-points, bands at 4 k-points, cell with vacuum): 51 s on 32 vCPUs (AMD EPYC).", "HSE06 single point with band energies (10 atoms, 80 k-points, bands at 5 k-points): 42 s on 16 vCPUs (AMD EPYC).", "Together these used 58 vCPU-minutes."]}}